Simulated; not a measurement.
{"formula": "Pb(OH)I", "space_group": "Pnma", "property": "point defect", "of": {"defect": "O vacancy"}, "method": {"name": "HSE06 supercell at one k-point, with the atoms held where r²SCAN left them after a search in PBEsol, and corrected for its size", "program": "VASP 6.6.1, with our DFT code for the band gap and the permittivities, and pydefect 0.10.1 for the correction", "known_error": "Seven anion vacancies' levels were 0.5 eV from measured ones on average."}, "notes": ["Charges from +4 to −2 were calculated, in a supercell of 64 atoms whose images lie 11.6 Å apart. There, at one mean-value k-point, away from Γ, VASP relaxed 14 defect structures with PBEsol, and then, with r²SCAN, the best at each charge that the defect held. A relaxation stops, often at its first step in the second functional, once it is predicted to gain under 4 meV more in the first or 8 meV in the second, and that gain is counted. One that runs out of steps may have up to 50 meV left. The size correction (after Kumagai and Oba) uses a static permittivity of 16 to 40 by axis.", "In such a compound of Pb, HSE06's gap may be too wide as well as too narrow, and the levels' depths err with it.", "The remaining notes are on the crystal's structure and ground state.", "The gap in r²SCAN is typically 20 to 30% too narrow, by our tests.", "With spin–orbit coupling a gap in r²SCAN is usually too narrow, so it needn't be nearer the real one than the gap without."], "caution": "Some of these results are doubtful; see the notes after them.", "structure": {"cell": {"a": 7.913, "b": 4.233, "c": 10.558}, "sites": [["Pb", "4c", 0.1803, 0.25, 0.0794], ["O", "4c", 0.3858, 0.25, 0.4656], ["H", "4c", 0.3145, 0.25, 0.3911], ["I", "4c", 0.4483, 0.25, 0.819]], "relaxed_in": "r²SCAN", "starting_structure": "a calculated one from the Materials Project"}, "values": {"host_band_gap_eV": 3.68, "stable_charges": [2, 0, -2], "transition_levels": [{"charges": "+2/0", "above_valence_band_eV": 1.33, "below_conduction_band_eV": 2.36}, {"charges": "0/-2", "above_valence_band_eV": 3.33, "below_conduction_band_eV": 0.35}]}, "ground_state": {"method": "r²SCAN", "program": "our DFT code", "energy_above_hull_meV_per_atom": 0, "magnetic_order": "none"}, "notes_on_the_results": {"notes": ["VASP then ran HSE06 on five of the defect's structures and on the perfect cell, with the atoms held. Those are the states that were stable in r²SCAN or might become so, and the hybrid hasn't tested any other charge. The valence-band top is the perfect cell's highest level, moved by r²SCAN's step from its k-point to the true top, and the gap of 3.7 eV is HSE06's by our DFT code. These values leave out spin–orbit coupling, which narrows the ground state's gap by 0.61 eV.", "As the Fermi level rises through the gap, the defect's charge goes from +2 to 0, then −2. (+2/0) lies 1.33 eV above the valence-band top and 2.36 eV below the conduction-band bottom. It takes more than one electron at once (negative U), and there the charge +1 lies 1.19 eV higher. (0/−2) lies 3.33 eV above the valence-band top and 0.35 eV below the conduction-band bottom. It takes more than one electron at once (negative U), and there the charge −1 lies 0.17 eV higher.", "Counting from the valence-band top, the study from r²SCAN's energies, in the same gap, has (+2/0) at 1.28 eV; (0/−2) at 3.36 eV.", "At a charge of +2, one H atom nearby moves 2.1 Å away from the site, and then has 2 I at 1.85 to 2.01 Å. At a charge of 0, one H atom nearby moves 1.1 Å, into the empty site, and then has 3 Pb at 2.09 to 2.50 Å. At a charge of −2, one H atom nearby moves 1.3 Å, into the empty site, and then has 2 Pb at 1.96 to 2.15 Å.", "At a charge of 0 it has in effect become H on O's site beside a vacancy of H. No barrier to that change was calculated, so a plain vacancy may persist, with other levels. Only the nearest neighbours are listed, so longer bonds may be left out."]}, "run_times": {"this_property": ["Our DFT code, r²SCAN single point, 2 runs (16 atoms): 11 s (36 k-points) and 21 s (120 k-points) on 4 vCPUs (AMD EPYC).", "Our DFT code, HSE06 single point with band energies (16 atoms, 20 k-points, bands at 7 k-points): 1.8 min on 16 vCPUs (AMD EPYC).", "Our DFT code, r²SCAN single point with band energies (16 atoms, 72 k-points, bands at 4 k-points): 24 s on 4 vCPUs (Intel Xeon).", "Our DFT code, r²SCAN DFPT Γ-point phonons, permittivity and Born charges with their ground state (16 atoms, 36 k-points, further k-points of its own for the field's response): 91 s on 16 vCPUs (Intel Xeon).", "Our DFT code, r²SCAN DFPT Γ-point phonons with their ground state (16 atoms, 120 k-points): 77 s on 16 vCPUs (Intel Xeon).", "pydefect, finite-size charge corrections, 20 runs: 2 to 4 s each on 4 vCPUs, summing to 46 s.", "Its runs, timed or not, include those on the perfect crystal, and the semilocal search for the defect's structures."]}}